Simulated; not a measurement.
{"formula": "Ba2CaF6", "space_group": "Immm", "property": "point defect", "of": {"defect": "K on Ba's site"}, "method": {"name": "HSE06 supercell at one k-point, with the atoms held where r²SCAN left them after a search in PBEsol, and corrected for its size", "program": "VASP 6.6.1, with our DFT code for the band gap and the permittivities, and pydefect 0.10.1 for the correction"}, "notes": ["Charges from +1 to −1 were calculated, in a supercell of 72 atoms whose images lie 10.3 Å apart. There, at one mean-value k-point, away from Γ, VASP relaxed ten defect structures with PBEsol, and then, with r²SCAN, the best at each charge that the defect held. A relaxation stops, often at its first step in the second functional, once it is predicted to gain under 4 meV more in the first or 8 meV in the second, and that gain is counted. One that runs out of steps may have up to 50 meV left. The size correction (after Kumagai and Oba) uses a static permittivity of 7.6 to 11.1 by axis.", "This K has no valence electron left to give once the defect's charge is −1, so at +1 the further holes are on the host's atoms. Only the nearest neighbours are listed, so longer bonds may be left out.", "The remaining notes are on the crystal's structure and ground state.", "The gap of a halide in r²SCAN is typically 25 to 35% too narrow, by our tests."], "caution": "Some of these results are doubtful; see the notes after them.", "values": {"host_band_gap_eV": 8.66, "stable_charges": null, "transition_levels": [{"charges": "+1/0", "above_valence_band_eV": null, "below_conduction_band_eV": null}, {"charges": "0/-1", "above_valence_band_eV": 1.45, "below_conduction_band_eV": 7.21}]}, "structure": {"cell": {"a": 4.219, "b": 5.993, "c": 12.493}, "sites": [["Ba", "4i", 0, 0, 0.3368], ["Ca", "2a", 0, 0, 0], ["F", "4h", 0, 0.278, 0.5], ["F", "8l", 0, 0.2347, 0.1536]], "relaxed_in": "r²SCAN", "starting_structure": "a calculated one from the Alexandria database"}, "ground_state": {"method": "r²SCAN", "program": "our DFT code", "energy_above_hull_meV_per_atom": 43, "magnetic_order": "none"}, "notes_on_the_results": {"notes": ["VASP then ran HSE06 on three of the defect's structures and on the perfect cell, with the atoms held. Those are the states that were stable in r²SCAN or might become so, and the hybrid hasn't tested any other charge. The valence-band top is the perfect cell's highest level, moved by r²SCAN's step from its k-point to the true top, and the gap of 8.7 eV is HSE06's by our DFT code.", "The study in r²SCAN has these doubts. At a charge of +1, but for the move of the valence-band top to HSE06's, holes are bound hardly more deeply than in the perfect crystal, if at all, and may lie on the host. So that charge isn't counted. Whether a charge more positive than 0 is stable isn't known, since that turns on an energy that this method can't give. The hybrid ran only on its structures, so a level beside a charge of +1 isn't settled here either.", "As the Fermi level rises through the gap, the defect's charge seems to go from +1 to 0, then −1. (+1/0) isn't settled, and came out 0.15 eV above the valence-band top and 8.50 eV below the conduction-band bottom. (0/−1) lies 1.45 eV above the valence-band top and 7.21 eV below the conduction-band bottom.", "Counting from the valence-band top, the study from r²SCAN's energies, in the same gap, has (+1/0) at 0.51 eV; (0/−1) at 1.54 eV. Not all of that study's levels are settled.", "At a charge of −1, it has 8 F at 2.70 to 2.78 Å, where Ba had 8 F at 2.63 to 2.69 Å. At a charge of 0, with one unpaired electron and 98% of the atoms' spin on two F, it has 8 F at 2.68 to 3.03 Å, where Ba had 8 F at 2.63 to 2.69 Å. At a charge of +1, it has 8 F at 2.60 to 3.12 Å, where Ba had 8 F at 2.63 to 2.69 Å, and 2 F atoms have moved 1.0 to 1.1 Å off their sites, and two F have formed a bond of 1.64 Å.", "At a charge of +1, HSE06 leaves a force of 1.6 eV/Å, net of any in the perfect cell, on an atom, so that state might gain up to some tenths of an eV by relaxing.", "HSE06 often makes so wide a gap too narrow, by a few tenths of an eV or, in the widest, by over 2 eV, so levels may lie further from one edge or both than is given, and one just inside the true gap may be missed."], "on_the_method": {"known_error": "Only two deep acceptors' levels were checked, which were 0.06 and 0.13 eV deeper than measured."}}, "run_times": {"this_property": ["Our DFT code, r²SCAN single point (9 atoms, 64 k-points): 6 s on 4 vCPUs (Intel Xeon).", "Our DFT code, HSE06 single point with band energies (9 atoms, 48 k-points, bands at 5 k-points): 29 s on 16 vCPUs (AMD EPYC).", "Our DFT code, r²SCAN single point with band energies (9 atoms, 135 k-points, bands at 4 k-points): 9 s on 4 vCPUs (Intel Xeon).", "Our DFT code, r²SCAN DFPT Γ-point phonons, permittivity and Born charges with their ground state (9 atoms, 64 k-points, further k-points of its own for the field's response): 17 s on 16 vCPUs (AMD EPYC).", "pydefect, finite-size charge corrections, 11 runs: 2 to 3 s each on 4 vCPUs, summing to 24 s.", "Its runs, timed or not, include those on the perfect crystal, and the semilocal search for the defect's structures."]}}